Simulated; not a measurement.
{"material": "amorphous Zr₀.₉Hf₀.₁O₂ on monolayer MoTe₂", "family": "amorphous insulators on monolayer channels", "design": {"channel": "MoTe2", "host": "Zr", "guest": "Hf", "share": 0.1, "nitrogen": 0}, "what": "one cell of amorphous Zr₀.₉Hf₀.₁O₂", "formula": "Hf3Zr30O66", "method": "Quenched from the melt with the learned potential PET-MAD, which also gave the vibrations, and relaxed with its cell in r²SCAN (our DFT code). The gap with vibrations is from one snapshot, so its difference from the gap at rest is noisy. A gap is at Γ. It passes over one filled level for every 20 anions, and up to as many empty ones that are spread over fewer than ten atoms. The optical permittivity is from r²SCAN in VASP.", "check_against_measurements": {"summary": "This method failed its check, against 20 barriers for holes by photoemission on MoS₂ and WS₂ of one or more layers. A change of insulator was 1.31 eV off (root mean square), where 0.5 was allowed and predicting no change gives 1.28. The values were 1.0 eV off, and the worst, one each of TiO₂ and ZnO, 2.5 eV. Three changes of channel on silica were 0.95 eV off, against 0.57. Six conduction edges by internal photoemission were from 0.4 eV too low to 1.4 eV too high. These figures are from before hydrogen was tethered to the anions in the melt. The channel's gap, which the barrier for electrons subtracts, is unchecked, as are the density, the permittivity and the bonds.", "properties": {}}, "caveats": ["By our own rule, a cell is partly crystallised if its cations' strongest Bragg peak is over half a perfect crystal's. Glassy ones have 0.15 to 0.4 of it, and some lie between.", "The hybrid's gaps of these glasses can miss those of real films by about 2 eV either way. Silica's is 9.9 eV against a measured 8.9 (Afanas'ev and Stesmans, 2000)."], "quench_ps": 13.8, "partly_crystallised": true, "density_g_cm3": 5.65, "optical_permittivity_zz": 4.495, "gap_ev": {"r2scan": 4.349, "hse06": 5.463, "dielectric_dependent_pbe0": 5.964, "dielectric_dependent_pbe0_with_vibrations": 5.889}, "cations": {"Hf": {"anions_around": 5.667, "median_bond_angstrom": 2.043}, "Zr": {"anions_around": 6.833, "median_bond_angstrom": 2.145}}, "largest_force_left_ev_angstrom": 0.04, "structure_from_learned_potential": {"lattice_angstrom": [[10.842, 0.0, 0.0], [0.0, 10.842, 0.0], [0.0, 0.0, 10.842]], "sites_fractional": [["O", 0.52, 0.4583, 0.8843], ["Zr", 0.2058, 0.9162, 0.1373], ["O", 0.716, 0.1574, 0.4324], ["O", 0.8368, 0.6907, 0.2781], ["Zr", 0.2451, 0.6223, 0.3063], ["Zr", 0.9061, 0.3801, 0.9177], ["O", 0.9125, 0.3952, 0.5503], ["Zr", 0.1118, 0.3528, 0.1721], ["O", 0.8011, 0.224, 0.985], ["O", 0.8785, 0.0032, 0.919], ["Zr", 0.1308, 0.7694, 0.6138], ["O", 0.5706, 0.6457, 0.3117], ["O", 0.3552, 0.494, 0.3945], ["O", 0.2755, 0.2984, 0.0799], ["O", 0.553, 0.2423, 0.9767], ["Zr", 0.0396, 0.9703, 0.8217], ["Zr", 0.3625, 0.461, 0.0196], ["Zr", 0.5761, 0.1584, 0.5555], ["O", 0.88, 0.2692, 0.7609], ["Zr", 0.3415, 0.7363, 0.8572], ["O", 0.8923, 0.7198, 0.5123], ["O", 0.7256, 0.7759, 0.836], ["O", 0.4198, 0.9055, 0.8034], ["Hf", 0.702, 0.0363, 0.2905], ["O", 0.9165, 0.7598, 0.0152], ["O", 0.4379, 0.1258, 0.4172], ["O", 0.2033, 0.1294, 0.5424], ["O", 0.0535, 0.1716, 0.2156], ["O", 0.0742, 0.6869, 0.2116], ["O", 0.0404, 0.2534, 0.0026], ["O", 0.2687, 0.807, 0.013], ["O", 0.8033, 0.9727, 0.1472], ["Zr", 0.9885, 0.7905, 0.3446], ["O", 0.5857, 0.1305, 0.1749], ["O", 0.0113, 0.481, 0.0438], ["O", 0.9406, 0.0655, 0.6892], ["O", 0.7959, 0.5249, 0.7944], ["O", 0.8139, 0.9093, 0.3935], ["O", 0.047, 0.6005, 0.6639], ["Zr", 0.1923, 0.4957, 0.7431], ["Zr", 0.0371, 0.2492, 0.6452], ["Zr", 0.3159, 0.0265, 0.6846], ["Hf", 0.5463, 0.4644, 0.355], ["O", 0.1955, 0.8826, 0.7678], ["O", 0.3016, 0.352, 0.8539], ["O", 0.6354, 0.2382, 0.7205], ["Zr", 0.649, 0.5975, 0.897], ["O", 0.7063, 0.3869, 0.2979], ["Zr", 0.591, 0.8708, 0.7368], ["Zr", 0.4766, 0.288, 0.8099], ["O", 0.1372, 0.6977, 0.4375], ["O", 0.0492, 0.3959, 0.7907], ["O", 0.7658, 0.4625, 0.0337], ["O", 0.2397, 0.5045, 0.1663], ["O", 0.6382, 0.004, 0.8841], ["O", 0.3245, 0.0516, 0.0772], ["O", 0.7153, 0.0206, 0.6545], ["Zr", 0.5018, 0.0624, 0.0156], ["Zr", 0.3211, 0.2904, 0.4782], ["O", 0.0411, 0.9413, 0.2418], ["O", 0.706, 0.556, 0.4975], ["O", 0.568, 0.8943, 0.0772], ["Hf", 0.4056, 0.9453, 0.413], ["O", 0.6842, 0.8048, 0.5848], ["O", 0.5745, 0.8927, 0.3369], ["O", 0.2629, 0.9925, 0.3074], ["O", 0.4015, 0.2072, 0.6488], ["Zr", 0.7085, 0.7265, 0.419], ["Zr", 0.1113, 0.0867, 0.3781], ["O", 0.5161, 0.3371, 0.4866], ["O", 0.5103, 0.4169, 0.1713], ["O", 0.9702, 0.832, 0.7134], ["O", 0.1496, 0.1286, 0.7792], ["O", 0.69, 0.6886, 0.0653], ["Zr", 0.8617, 0.3142, 0.381], ["O", 0.4921, 0.987, 0.5939], ["Zr", 0.9299, 0.1072, 0.0906], ["O", 0.1961, 0.3672, 0.6012], ["Zr", 0.515, 0.7416, 0.1606], ["O", 0.3858, 0.1243, 0.8648], ["O", 0.0394, 0.9209, 0.4907], ["O", 0.9736, 0.4181, 0.2833], ["O", 0.2719, 0.6649, 0.6904], ["O", 0.9745, 0.1858, 0.4697], ["Zr", 0.9032, 0.6148, 0.1181], ["Zr", 0.2231, 0.1735, 0.957], ["Zr", 0.8612, 0.9158, 0.5805], ["Zr", 0.6697, 0.3076, 0.1224], ["O", 0.451, 0.64, 0.0262], ["Zr", 0.7574, 0.8607, 0.998], ["O", 0.2541, 0.5707, 0.9084], ["O", 0.2901, 0.8869, 0.5483], ["O", 0.5185, 0.6941, 0.7934], ["O", 0.8164, 0.1973, 0.2207], ["O", 0.3488, 0.7719, 0.2609], ["Zr", 0.7759, 0.125, 0.7992], ["O", 0.1017, 0.0181, 0.0043], ["Zr", 0.8639, 0.5569, 0.6192], ["O", 0.2062, 0.2728, 0.3395]]}, "structure_after_r2scan": {"lattice_angstrom": [[10.816, 0.11, -0.069], [0.11, 10.802, 0.32], [-0.069, 0.32, 10.897]], "sites_fractional": [["O", 0.5147, 0.4625, 0.8766], ["Zr", 0.2127, 0.9092, 0.1357], ["O", 0.7136, 0.1581, 0.4329], ["O", 0.8256, 0.6955, 0.2847], ["Zr", 0.2326, 0.6171, 0.2978], ["Zr", 0.9051, 0.3812, 0.9147], ["O", 0.9195, 0.3919, 0.5427], ["Zr", 0.1092, 0.3509, 0.1658], ["O", 0.8016, 0.2184, 0.9846], ["O", 0.8839, 0.9936, 0.9232], ["Zr", 0.1409, 0.7794, 0.6059], ["O", 0.5659, 0.6429, 0.322], ["O", 0.3469, 0.4848, 0.3876], ["O", 0.2727, 0.2939, 0.0806], ["O", 0.552, 0.2452, 0.9764], ["Zr", 0.046, 0.9651, 0.8249], ["Zr", 0.358, 0.4582, 0.0171], ["Zr", 0.5796, 0.1672, 0.5596], ["O", 0.8871, 0.2663, 0.7631], ["Zr", 0.3384, 0.7382, 0.8547], ["O", 0.8959, 0.7221, 0.5146], ["O", 0.7272, 0.7759, 0.8485], ["O", 0.4248, 0.9086, 0.8129], ["Hf", 0.7051, 0.0378, 0.2942], ["O", 0.9129, 0.7482, 0.0343], ["O", 0.4341, 0.1413, 0.4194], ["O", 0.2019, 0.1323, 0.5454], ["O", 0.0511, 0.1687, 0.2177], ["O", 0.0568, 0.6616, 0.2273], ["O", 0.0423, 0.2547, 0.0009], ["O", 0.2446, 0.8093, 0.997], ["O", 0.7994, 0.9738, 0.148], ["Zr", 0.9829, 0.7891, 0.3443], ["O", 0.5827, 0.128, 0.1756], ["O", 0.0034, 0.4801, 0.0403], ["O", 0.946, 0.0638, 0.6908], ["O", 0.7949, 0.5253, 0.7956], ["O", 0.8189, 0.9123, 0.3943], ["O", 0.0592, 0.6086, 0.6475], ["Zr", 0.193, 0.4981, 0.7401], ["Zr", 0.0377, 0.2485, 0.6387], ["Zr", 0.3196, 0.0339, 0.6906], ["Hf", 0.5375, 0.4599, 0.3412], ["O", 0.2012, 0.8856, 0.7603], ["O", 0.2982, 0.3515, 0.8537], ["O", 0.6367, 0.2398, 0.7226], ["Zr", 0.6478, 0.5972, 0.8953], ["O", 0.7017, 0.3891, 0.2921], ["Zr", 0.5954, 0.8742, 0.7414], ["Zr", 0.4773, 0.2948, 0.8069], ["O", 0.149, 0.7143, 0.4303], ["O", 0.0367, 0.415, 0.7811], ["O", 0.76, 0.4543, 0.0307], ["O", 0.2362, 0.5017, 0.1585], ["O", 0.6418, 0.0044, 0.8906], ["O", 0.3297, 0.0436, 0.0746], ["O", 0.7206, 0.0236, 0.6609], ["Zr", 0.507, 0.0608, 0.0159], ["Zr", 0.317, 0.2984, 0.4776], ["O", 0.0443, 0.9325, 0.2307], ["O", 0.7215, 0.5596, 0.515], ["O", 0.5689, 0.887, 0.0873], ["Hf", 0.4119, 0.9617, 0.4212], ["O", 0.6922, 0.811, 0.5919], ["O", 0.5746, 0.8988, 0.3519], ["O", 0.2662, 0.9894, 0.3092], ["O", 0.4019, 0.2159, 0.6486], ["Zr", 0.7076, 0.7275, 0.4301], ["Zr", 0.1163, 0.0846, 0.3805], ["O", 0.5198, 0.3435, 0.487], ["O", 0.5037, 0.4204, 0.1631], ["O", 0.9779, 0.8305, 0.7147], ["O", 0.1531, 0.1295, 0.7812], ["O", 0.6866, 0.674, 0.0714], ["Zr", 0.8587, 0.3128, 0.3798], ["O", 0.4952, 0.9975, 0.6009], ["Zr", 0.9345, 0.099, 0.0921], ["O", 0.1932, 0.369, 0.6015], ["Zr", 0.5146, 0.7267, 0.1547], ["O", 0.3904, 0.1282, 0.8652], ["O", 0.041, 0.9244, 0.4865], ["O", 0.9603, 0.4196, 0.2702], ["O", 0.2801, 0.6661, 0.6892], ["O", 0.9739, 0.1816, 0.4684], ["Zr", 0.8904, 0.5958, 0.1358], ["Zr", 0.2243, 0.175, 0.9553], ["Zr", 0.8644, 0.9172, 0.5832], ["Zr", 0.6706, 0.3024, 0.1182], ["O", 0.4467, 0.6438, 0.0135], ["Zr", 0.76, 0.854, 0.0097], ["O", 0.2476, 0.5709, 0.9047], ["O", 0.2985, 0.8959, 0.5524], ["O", 0.5218, 0.6986, 0.7846], ["O", 0.8151, 0.195, 0.2216], ["O", 0.337, 0.7577, 0.2309], ["Zr", 0.7815, 0.1232, 0.8027], ["O", 0.1035, 0.023, 0.0046], ["Zr", 0.8784, 0.5504, 0.625], ["O", 0.1975, 0.2774, 0.3404]]}, "run_times": ["r²SCAN and HSE06 on the channel in our DFT code, 2 runs (3 to 12 atoms): 17 to 235 s each on 16 vCPUs (AMD EPYC, Intel Xeon).", "melt, quench and vibrations of the glass with PET-MAD, 6 runs (99 atoms): 2,124 to 2,845 s each on 4 vCPUs (AMD EPYC).", "r²SCAN relaxation of the glass in our DFT code, 6 runs (99 atoms): 138 to 307 s each on 16 vCPUs (AMD EPYC).", "levels of the glass in our DFT code, once with HSE06 and twice with dielectric-dependent PBE0, 6 runs (99 atoms): 221 to 571 s each on 16 vCPUs (AMD EPYC, Intel Xeon).", "melt and quench of the film with PET-MAD, 16 runs (150 atoms): 2,402 to 4,695 s each on 4 vCPUs (AMD EPYC).", "relaxation of the sheet on the film with PET-MAD and D3, 16 runs (186 atoms): 472 to 1,298 s each on 4 vCPUs (AMD EPYC).", "r²SCAN+rVV10 relaxation of the stack in our DFT code, 16 runs (186 atoms): 109 to 322 s each on 16 vCPUs (AMD EPYC, Intel Xeon)."]}